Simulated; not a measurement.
{"formula": "La2Ta2O5Se2", "space_group": "I4/mmm", "property": "plasma frequency and Fermi velocity", "method": {"name": "r²SCAN", "program": "The DFT code and BoltzTraP2 26.3.1", "known_error": "In our tests on 28 metals, its plasma frequencies missed the measured ones by 13% in the median and were mostly too high, most of all in the magnets Fe and FeSn, at 1.7 and 2.6 times the measured."}, "notes": ["BoltzTraP2 interpolated the bands from 273 irreducible k-points. The sums over the Fermi surface are at 300 K, without spin–orbit coupling. The plasma frequency is Drude's, unscreened. All electrons are taken to have one mean free path λ, which isn't calculated. Correlations that make electrons heavier are left out.", "These are the figures of the magnetic order that is given, and can change much with that order.", "The remaining notes are on the crystal's structure and ground state.", "Without a U, r²SCAN can turn an insulating oxide or halide with moments into a metal.", "r²SCAN can give a metal moments that are too large, or that the real one lacks, and can choose the wrong order."], "caution": "The crystal's structure or ground state is in some doubt; see the notes after the results.", "structure": {"cell": {"a": 4.086, "c": 23.465}, "sites": [["La", "4e", 0, 0, 0.3419], ["Ta", "4e", 0, 0, 0.0804], ["O", "2a", 0, 0, 0], ["O", "8g", 0, 0.5, 0.0904], ["Se", "4e", 0, 0, 0.2005]], "relaxed_in": "r²SCAN", "starting_structure": "a calculated one from the Alexandria database"}, "values": {"plasma_frequency_eV": 2.68, "rms_fermi_velocity_1e5_m_per_s": 4.13, "resistivity_times_mean_free_path_1e-16_ohm_m2": 31.4, "lowest_plasma_frequency_eV": 0.76, "highest_plasma_frequency_eV": 3.24, "resistivity_times_mean_free_path_along_best_axis_1e-16_ohm_m2": 22.3, "resistivity_times_mean_free_path_along_worst_axis_1e-16_ohm_m2": 165, "spin_polarisation_of_current_percent": 41}, "ground_state": {"method": "r²SCAN", "program": "dft", "energy_above_hull_meV_per_atom": 125, "magnetic_order": "ferromagnetic", "kind_of_order_is_decided_in_this_method": false}, "notes_on_the_results": {"notes": ["The plasma frequency is 3.24 eV in the ab plane and 0.76 along c, with a root mean square of 2.68.", "The resistivity times λ is 22.3 × 10⁻¹⁶ Ω m² in the ab plane and 165 along c, with a harmonic mean of 31.4.", "The mean plasma frequency is 2.25 eV for the majority spin and 1.45 eV for the minority spin, which add in squares. In these sums the two spins have 0.14 and 0.15 states per eV and atom, with root-mean-square velocities of 5.05 and 3.09 × 10⁵ m/s. With one relaxation time, the current's spin polarisation is 41%, in favour of the majority spin.", "The remaining notes are on the crystal's structure and ground state.", "The magnetic order is undecided, since the lowest states are too close to rank with confidence.", "The moments vanish in a run with spin–orbit coupling, so the magnetic order that is given may exist only without it."]}, "run_times": {"this_property": ["r²SCAN single point with band energies, 5 runs (11 atoms, 576 k-points, spin-polarised): from 17 s (bands at 106 k-points) to 32 s (bands at 320 k-points) on 16 vCPUs (AMD EPYC), summing to 2.0 min.", "BoltzTraP2, band interpolation and Boltzmann transport, 3 runs (11 atoms, 12 bands): from 5 s (106 irreducible k-points) to 7 s (273 irreducible k-points) on 4 vCPUs (AMD EPYC), summing to 18 s.", "Together these used 34 vCPU-minutes."]}}